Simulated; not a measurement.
{"formula": "C11H15N3O2", "space_group": "C2/c", "property": "relaxed structure and formation energy", "method": {"name": "r²SCAN+rVV10", "program": "dft", "known_error": "On molecular and organic crystals with hydrogen in our tests, none with a Hubbard U, it put 14 formation energies 0.1 eV per atom below their measured enthalpies, and made volumes 5% too small, on average. Its competing phases and elements may have used any of our builds. Put on one zero, their energies agreed within 0.13 meV per atom in nine of ten, but about one magnetic run in fifty ended in another state."}, "notes": ["The hull is built from a list of measured and predicted phases of these elements, in the same method. Most of those were relaxed by a learned potential and then loosely by DFT, which in a few left the potential's cell as it was.", "The formation energy leaves out zero-point energy, which matters with so much hydrogen.", "The cohesive energy is relative to free atoms, and not to free molecules.", "An organic compound can lie far above the hull and still keep, since its bonds change only over high barriers.", "The groups are judged by their atoms' distances, and leave out bonds to metals.", "A label such as C1 counts that element's sites, in the structure's order.", "The formation energy is relative to graphite, H₂ molecules, O₂ molecules and N₂ molecules.", "Our list of phases has no other structure of this formula, so none was compared.", "In a crystal of molecules, the gap in r²SCAN+rVV10 was typically 35 to 45% narrower than by G₀W₀ in our tests."], "values": {"formation_energy_eV_per_atom": -0.167, "energy_above_hull_meV_per_atom": 205, "cohesive_energy_eV_per_atom": 4.68, "band_gap_eV": 2.48, "gap_is_direct": true, "least_direct_gap_eV": 2.48, "density_g_per_cm3": 1.41, "volume_Å3_per_atom": 8.4, "magnetic_order": "none", "covalent_groups_of_non_metals_per_formula_unit": {"C11H15N3O2": 1}, "dimensions_of_bonding": 0, "is_polar": false, "nearest_neighbours_Å": {"C–H": 1.09, "C–O": 1.22, "C–N": 1.33, "C–C": 1.39}, "neighbours": {"C1": "1 H at 1.09 Å and 2 C at 1.39 Å (C–C–C 123°)", "C2": "3 C (1 at 1.39 and 2 at 1.44 Å)", "C3": "2 N at 1.33 and 1.35 Å and 1 C at 1.44 Å", "C4": "1 H at 1.11 Å, 1 O at 1.22 Å and 1 C at 1.44 Å (O–C–C 127°)", "C5 and C6": "3 H at 1.09 Å and 1 N at 1.45 Å", "H1, H2, H3, H4, H5, H6, H7 and H8": "1 C at 1.09 to 1.11 Å", "O": "1 C at 1.22 Å", "N1": "2 C at 1.33 Å (121° apart)", "N2": "3 C (1 at 1.35 and 2 at 1.45 Å)"}, "lowest_mixture_of_other_formulas": [{"formula": "NH3·H2O", "space_group": "Pbca", "share_of_atoms": 0.452, "formation_energy_eV_per_atom": -0.675}, {"formula": "C", "share_of_atoms": 0.339}, {"formula": "NH3", "space_group": "P2_13", "share_of_atoms": 0.129, "formation_energy_eV_per_atom": -0.365, "structure_is_from": "the Materials Project"}, {"formula": "CH4", "space_group": "I-43m", "share_of_atoms": 0.081, "formation_energy_eV_per_atom": -0.258, "structure_is_from": "the Materials Project"}], "energy_above_that_mixture_meV_per_atom": 205}, "structure": {"cell": {"a": 18.085, "b": 8.108, "c": 7.123, "beta": 94.2}, "sites": [["C", "4e", 0, 0.0485, 0.25], ["C", "8f", 0.0632, 0.1306, 0.2008], ["C", "8f", 0.063, 0.307, 0.2288], ["C", "8f", 0.1172, 0.0342, 0.1089], ["C", "8f", 0.1201, 0.4229, 0.7301], ["C", "8f", 0.199, 0.3319, 0.2821], ["H", "4e", 0, 0.9141, 0.25], ["H", "8f", 0.072, 0.3859, 0.6387], ["H", "8f", 0.1082, 0.1006, 0.6226], ["H", "8f", 0.1153, 0.3709, 0.8705], ["H", "8f", 0.1707, 0.3751, 0.676], ["H", "8f", 0.1949, 0.2101, 0.345], ["H", "8f", 0.2273, 0.4153, 0.3843], ["H", "8f", 0.2315, 0.3233, 0.1594], ["O", "8f", 0.1662, 0.0854, 0.0144], ["N", "4e", 0, 0.3883, 0.25], ["N", "8f", 0.1253, 0.3982, 0.2337]], "relaxed_in": "r²SCAN+rVV10", "before_relaxation": {"source": "a measured one from the Crystallography Open Database", "space_group": "C2/c", "cell": {"a": 18.316, "b": 8.27, "c": 7.438, "beta": 92.36}, "sites": [["C", "4e", 0, 0.0564, 0.25], ["C", "8f", 0.0631, 0.1347, 0.2025], ["C", "8f", 0.0626, 0.3068, 0.2303], ["C", "8f", 0.117, 0.0394, 0.1118], ["C", "8f", 0.1176, 0.4271, 0.7419], ["C", "8f", 0.1962, 0.3299, 0.2817], ["H", "4e", 0, 0.944, 0.25], ["H", "8f", 0.078, 0.385, 0.655], ["H", "8f", 0.108, 0.083, 0.622], ["H", "8f", 0.109, 0.385, 0.854], ["H", "8f", 0.162, 0.381, 0.703], ["H", "8f", 0.192, 0.209, 0.34], ["H", "8f", 0.22, 0.408, 0.368], ["H", "8f", 0.225, 0.326, 0.177], ["O", "8f", 0.1656, 0.0871, 0.0199], ["N", "4e", 0, 0.3865, 0.25], ["N", "8f", 0.1239, 0.397, 0.2384]]}}, "measured": ["Measured at 298 K: a = 18.316 Å, b = 8.270 Å, c = 7.438 Å and β = 92.36° (Lai et al., Acta Crystallographica C, 1994; COD 2010272). The relaxed volume is 7.5% smaller. In the measured cell, the relaxed fractional coordinates put every atom but H within 0.11 Å of its measured place, and every H within 0.27 Å. A measured place of H is often rough, above all where it was found with X-rays, which hardly see H and put it too near the atom that it is bonded to."], "notes_on_the_results": {"notes": ["DFT reaches this structure both by itself and after a learned potential has taken the relaxation's first steps. No distortion of lower symmetry was looked for, except any that an order of spins or orbitals brings, so the crystal may be unstable against one.", "Its volume ends 7% smaller than in the measured structure from which it began. The calculation leaves out thermal and zero-point expansion.", "The strongest bonds, judged by their lengths, form separate C₁₁H₁₅O₂N₃ groups, and the shortest contact between those is H–H at 2.41 Å. Between atoms other than H it is C–O at 3.11 Å.", "No moments survive from a start with parallel spins.", "The band gap is direct, at Γ."]}, "run_times": {"relaxation_and_ground_state": ["The learned potential PET-MAD, first guess at the structure, which DFT may not use (62 atoms): 28 s on 4 vCPUs (Intel Xeon).", "r²SCAN+rVV10 single point, 2 runs (62 atoms, 16 k-points, spin-polarised): 16 to 22 s each on 16 vCPUs (Intel Xeon).", "r²SCAN+rVV10 relaxation, 4 runs (62 atoms): from 8 s (15 k-points, 3 steps) to 42 s (16 k-points, 17 steps) on 16 vCPUs (Intel Xeon), summing to 83 s.", "r²SCAN+rVV10 single point with band energies, 2 runs (62 atoms, 24 k-points): 13 s (bands at 15 k-points) and 23 s (bands at 64 k-points) on 16 vCPUs (Intel Xeon).", "Together these used 44 vCPU-minutes."]}}